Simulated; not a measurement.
{"formula": "CsRhS2", "space_group": "R-3m", "property": "spin–orbit splittings at the band edges", "method": {"name": "r²SCAN with spin–orbit coupling", "program": "dft", "known_error": "In our tests on 11 semiconductors with no atom heavier than tellurium, r²SCAN's split-off energies were typically 5% under the measured ones (in Carrier and Wei, arXiv:cond-mat/0403409), while its gaps are usually too narrow, and its spin splittings have had only one test against measurement (Sakano et al., arXiv:1205.3005)."}, "notes": ["The bands, and so the gap, were made self-consistent with spin–orbit coupling, with no atom moved.", "The crystal has an inversion, which with time reversal keeps every level twofold, so no band's spins are split.", "Coordinates of k are in the reciprocal axes of the conventional cell.", "The remaining notes are on the crystal's structure and ground state.", "The gap in r²SCAN is typically 20 to 30% too narrow, by our tests."], "values": {"r²SCAN_gap_without_the_coupling_eV": 1.26, "r²SCAN_gap_with_the_coupling_eV": 1.26, "valence_top_at": "near k = (0.13, 0, 1.22)", "conduction_bottom_at": "near k = (0.25, 0, 0.71)", "valence_spin_splitting_meV": 0, "valence_spin_splitting_coefficient_α_eV_Å": 0, "conduction_spin_splitting_meV": 0, "conduction_spin_splitting_coefficient_α_eV_Å": 0}, "structure": {"cell": {"a": 3.746, "c": 22.156}, "sites": [["Cs", "3a", 0, 0, 0], ["Rh", "3b", 0, 0, 0.5], ["S", "6c", 0, 0, 0.2168]], "relaxed_in": "r²SCAN", "starting_structure": "a calculated one, made by putting other elements into a structure from the Materials Project or the Crystallography Open Database and relaxing it with the learned potential PET-OMat"}, "ground_state": {"method": "r²SCAN", "program": "dft", "energy_above_hull_meV_per_atom": 17, "magnetic_order": "none"}, "notes_on_the_results": {"notes": ["Without the coupling, neither edge is a threefold level that lies clear of the other bands, so no split-off energy is given."]}, "run_times": {"this_property": ["r²SCAN+SOC single point with band energies (4 atoms, 100 k-points, with a search for the band edges over many further k-points): 9 s on 16 vCPUs (Intel Xeon)."]}}